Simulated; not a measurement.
{"formula": "Hg4TeSe2S", "space_group": "I-42m", "property": "plasma frequency and Fermi velocity", "method": {"name": "r²SCAN+rVV10", "program": "The DFT code and BoltzTraP2 26.3.1", "known_error": "In our tests on 28 metals, its plasma frequencies missed the measured ones by 13% in the median and were mostly too high, most of all in the magnets Fe and FeSn, at 1.7 and 2.6 times the measured."}, "caution": "Some of these results are doubtful; see the notes after them.", "structure": {"cell": {"a": 6.181, "c": 12.323}, "sites": [["Hg", "8i", 0.2331, 0.2331, 0.374], ["Te", "2a", 0, 0, 0], ["Se", "4d", 0, 0.5, 0.25], ["S", "2b", 0, 0, 0.5]], "relaxed_in": "r²SCAN+rVV10", "starting_structure": "a calculated one from the Alexandria database"}, "values": {"plasma_frequency_eV": null, "rms_fermi_velocity_1e5_m_per_s": null, "resistivity_times_mean_free_path_1e-16_ohm_m2": null}, "ground_state": {"method": "r²SCAN+rVV10", "program": "dft", "energy_above_hull_meV_per_atom": 30, "magnetic_order": "none"}, "notes_on_the_results": {"notes": ["BoltzTraP2 interpolated the bands from 13022 irreducible k-points. The sums over the Fermi surface are at 300 K, without spin–orbit coupling. The plasma frequency is Drude's, unscreened. All electrons are taken to have one mean free path λ, which isn't calculated. Correlations that make electrons heavier are left out. The figures below failed a check, so they are only a guide, and aren't given as values.", "The plasma frequency is 0.20 eV in the ab plane and 0.23 along c, with a root mean square of 0.21. The root-mean-square velocity is 3.43 × 10⁵ m/s. On their own k-mesh, these sums have 0.004 states per eV and atom at the Fermi level.", "The resistivity times λ is 5300 × 10⁻¹⁶ Ω m² in the ab plane and 4000 along c, with a harmonic mean of 4800. A product of over 999 isn't given as a value, since it is only rough, and the k-mesh's noise can make it far too low.", "With under 0.02 states per eV and atom at the Fermi level the sums are unsure, since the k-meshes may miss or misjudge such small pockets of carriers. The valence and conduction bands overlap by next to nothing, if at all, so the number of carriers depends strongly on the temperature.", "The remaining notes are on the crystal's structure and ground state.", "The ground state's bands, in r²SCAN+rVV10, touch or overlap only slightly, and that functional can close a real gap."]}, "run_times": {"this_property": ["r²SCAN+rVV10 single point with band energies (8 atoms, 200 k-points, bands at 46 k-points): 19 s on 4 vCPUs (AMD EPYC).", "r²SCAN+rVV10 single point with band energies, 15 runs (8 atoms, 200 k-points): from 10 s (bands at 89 k-points) to 3.2 min (bands at 2,604 k-points) on 16 vCPUs (AMD EPYC), summing to 18 min.", "BoltzTraP2, band interpolation and Boltzmann transport, 4 runs (8 atoms, 3 bands): from 2 s (46 irreducible k-points) to 16 s (1,590 irreducible k-points) on 4 vCPUs (AMD EPYC), summing to 23 s.", "BoltzTraP2, band interpolation and Boltzmann transport, 2 runs (8 atoms, 3 bands): 1.8 min (4,641 irreducible k-points) and 18 min (13,022 irreducible k-points) on 32 vCPUs (AMD EPYC).", "Together these used 15 vCPU-hours."]}}